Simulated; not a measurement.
{"formula": "Sr2MgPuS5", "space_group": "Cmc2_1", "property": "magnetic ordering temperature, exchange couplings and magnons", "method": {"name": "r²SCAN linear response, with a classical Monte Carlo", "program": "The DFT code and UppASD 6.0.2", "known_error": "Our tests had too few crystals with such spins to give its error."}, "notes": ["These values belong to the calculated collinear order, which may well not be the real one, and another order would have others.", "The spins are turned slightly, with all the electrons free to relax, and the energy is mapped on E = −Σ J e·e over pairs of unit vectors, so a positive J favours parallel spins.", "The response is on a k-mesh of 80 points, with 192 empty bands and a smearing of 0.05 eV.", "The Curie–Weiss temperature is much rougher than an ordering temperature, and can have the wrong sign where couplings compete.", "With the same couplings, quantum spins S would have mean-field and Curie–Weiss temperatures (S + 1)/S times as large as these classical ones.", "The remaining notes are on the crystal's structure and ground state.", "A partly filled 5f shell has several states in r²SCAN, and a calculation can end in one that is up to 0.1 eV per atom above the lowest, with another gap and another ranking of the magnetic orders.", "r²SCAN puts the filled 5f levels of plutonium too high and the empty ones too low, so the real gap may be much wider than r²SCAN's.", "With spin–orbit coupling a gap in r²SCAN is usually too narrow, so it needn't be nearer the real one than the gap without.", "r²SCAN can choose the wrong magnetic order, or give one to a crystal that really has none."], "caution": "Some of these results are doubtful; see the notes after them.", "values": {"curie_temperature_K": null}, "structure": {"cell": {"a": 4.102, "b": 16.947, "c": 12.643}, "sites": [["Sr", "4a", 0, 0.1016, 0], ["Sr", "4a", 0, 0.1277, 0.3803], ["Mg", "4a", 0, 0.473, 0.2245], ["Pu", "4a", 0, 0.2139, 0.6685], ["S", "4a", 0, 0.0587, 0.6301], ["S", "4a", 0, 0.2792, 0.0262], ["S", "4a", 0, 0.3047, 0.305], ["S", "4a", 0, 0.3713, 0.6832], ["S", "4a", 0, 0.4972, 0.9083]], "relaxed_in": "r²SCAN", "starting_structure": "a calculated one from the Alexandria database"}, "ground_state": {"method": "r²SCAN", "program": "dft", "energy_above_hull_meV_per_atom": 38, "magnetic_order": "ferromagnetic", "kind_of_order_is_decided_in_this_method": false}, "notes_on_the_results": {"notes": ["Because of the f moments of Pu, none of the figures below is given as a value.", "In this calculation it is an insulator. Its spins are Pu 4.00 μB, with what they induce around them. Spin–orbit coupling is left out, and the functional describes the f moments of Pu badly, so what follows may be far from the truth.", "The chief couplings in meV, each with the first atom's number of such neighbours: Pu–Pu +4.39 (2 at 4.10 Å), +0.46 (4 at 6.76 Å), +0.19 (4 at 8.72 Å), −0.42 (4 at 8.91 Å).", "All of one atom's couplings add up to: Pu +10.1 meV. The model fades them out between 7 and 14 Å, and each sum is of the faded ones, though the chief couplings are given whole.", "In the model this order is stable against every small turn, so no spiral, canting or other order lies lower.", "In a classical Monte Carlo (UppASD) it orders at 16 K, against 39 K in mean field. The Curie–Weiss temperature is +39 K for these classical spins.", "Magnons, by UppASD's linear spin-wave theory without anisotropy: their band is 9.7 meV wide, and the stiffness D of ħω = Dq² is 12 meV Å², the geometric mean of three principal values that run from 5.0 to 29. That is an exchange stiffness A of 0.09 pJ/m.", "In our tests this response put near neighbours' couplings up to about 4 meV too far in favour of the order that it started from. With couplings as weak as these, that can decide whether the order is stable, and raise its temperature and its magnons' energies and speeds.", "The remaining notes are on the crystal's structure and ground state.", "The ground state's moments on plutonium are the spins alone, without the orbital moments that spin–orbit coupling brings. The real moments on plutonium, and their order, may be quite different, or they may vanish.", "The magnetic order is undecided, since the lowest states are too close to rank with confidence.", "The magnetic order is in doubt, since the runs that ranked the orders may have filled the orbitals differently."]}, "run_times": {"this_property": ["r²SCAN single point (18 atoms, 40 k-points, spin-polarised, light settings): 83 s on 4 vCPUs (AMD EPYC).", "r²SCAN single point with exchange couplings (18 atoms, 80 k-points, spin-polarised): 4.8 min on 16 vCPUs (AMD EPYC).", "UppASD, classical Heisenberg Monte Carlo temperature scan with the model's ground state and spin waves (2 spins and 52 couplings per cell, supercells of some thousands of spins): 47 s on 16 vCPUs (AMD EPYC).", "Together these used 94 vCPU-minutes."]}}